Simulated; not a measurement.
{"formula": "CsCaTmCl6", "space_group": "P312", "property": "band gap", "method": {"name": "HSE06, without phonons or spin–orbit coupling", "program": "our DFT code"}, "notes": ["Real 4f levels can lie within the gap, and absorb light below it.", "The remaining notes are on the crystal's structure and ground state.", "Tm is calculated as trivalent, with its 4f electrons held in the core, so their moment and levels are left out. Its PAW file is pslibrary's, regenerated with an added f projector that was set by agreement with VASP.", "Tm's empty 4f level may really lie below the conduction band, and narrow the gap."], "values": {"band_gap_eV": 7.17, "gap_type": "indirect", "valence_top_at": "L", "conduction_bottom_at": "H", "least_direct_gap_eV": 7.21, "least_direct_gap_at": "M"}, "structure": {"cell": {"a": 6.984, "c": 7.412}, "sites": [["Cs", "1a", 0, 0, 0], ["Ca", "1d", "1/3", "2/3", 0.5], ["Tm", "1f", "2/3", "1/3", 0.5], ["Cl", "6l", 0.3848, 0.0135, 0.704]], "relaxed_in": "r²SCAN+rVV10", "starting_structure": "a calculated one from the Alexandria database"}, "ground_state": {"method": "r²SCAN+rVV10", "program": "our DFT code", "energy_above_hull_meV_per_atom": 30, "band_gap_eV": 6.25, "magnetic_order_without_4f_moments": "none"}, "notes_on_the_results": {"notes": ["At their nearest, the two edges' k-points lie 0.30 Å⁻¹ apart."], "on_the_method": {"known_error": "In our tests on 19 halides to which it gave over 6 eV, HSE06 was 2 eV narrower than the measured gap on average."}}, "run_times": {"this_property": ["Our DFT code, HSE06 single point with band energies (9 atoms, 3×3×3 k-mesh, bands at 7 k-points): 2.0 min on 16 vCPUs (Intel Xeon)."]}}